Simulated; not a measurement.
{"compound": "Mn2(CO)10", "formula": "C10Mn2O10", "g_per_mol": 390.0, "ligands_with_charges_guessed_from_their_bond_lengths": {"CO": "[C-]#[O+], bound by 1 C"}, "crystal": "The start is a measured structure (Farrugia et al., 2003, doi:10.1107/S0108768103000892; COD 2103866). As it's used here, it's in C2/c and is made of molecules, with 2 C10Mn2O10 in a primitive cell.", "method": "Plane-wave PAW DFT in VASP 6.6.1, at 520 eV, without spin–orbit coupling. rev-vdW-DF2 relaxed the crystal, with its cell and in its starting symmetry unless a mode at Γ proved clearly unstable, and the free molecule. r²SCAN-D4, r²SCAN+rVV10 and, in all but the dearest crystals, PBE0-D4 are single points on those structures. The compound is taken to stay this crystal and to evaporate whole: melting, other crystal forms, the loss of a ligand and decomposition weren't calculated, so a value doesn't show that it can be sublimed. Each molecule is in a cube that keeps it over 9 Å from its images, with a dipole correction. The crystal's k-mesh is 3×2×2 for its energies, in a primitive cell of 6.8×9.3×11.8 Å. PBE0's exact exchange is cut off at 7 Å in both phases. No other size of molecule was tried in the vapour. Every method shares rev-vdW-DF2's harmonic vibrations. The crystal has no thermal expansion or disorder, which overstates the entropy of sublimation and the pressure. The gas is ideal, with one conformer and any mirror image. Above its melting point the real pressure is the liquid's, which is lower. The vibrations come from finite differences, of 0.015 Å in the gas and 0.015 Å in the crystal, in a cell of 132 atoms at one k-point, with Phonopy and no dipole–dipole correction. Imaginary modes count as real, and none as under 8 cm⁻¹. By our own approximation, each group that can turn has a weak further spring, so that its entropy tends to a free rotor's and doesn't grow without limit.", "known_errors": ["In a check against measurements, rev-vdW-DF2 met our marks for enthalpies and temperatures, but missed our mark for changes between like compounds. They're mostly halides, carbonyls, cyclopentadienyls and β-diketonates, with no amide or alkoxide. Some vibrations, single points and gases' shapes were redone after its first scores.", "On 69 measured crystals the enthalpy's mean error was 13% in rev-vdW-DF2, 13% in r²SCAN-D4, 19% in r²SCAN+rVV10 and 11% in PBE0-D4, with biases of +8%, +3%, +17% and +3%. Part of that is the measurements', as two of one compound differ by 13% on average, in the 39 that have several. In rev-vdW-DF2 the change between 92 like pairs was off by 14 kJ/mol (81% of its mean size), with the right sign in 40 of the 53 changes of 10 kJ/mol or more.", "On 29, the kelvins at which a measured pressure is reached were off by 8%, 12%, 8% and 12%, in that order of methods, and the pressures by a mean 1.0, 1.6, 1.0 and 1.7 powers of ten. For the 16 metal-organics, hypothetical packings included, log10 of the calculated pressure over the measured one averaged +1.2, +1.9, +0.1 and +2.4, and 9 M(acac)3's entropies of sublimation were 12 to 20% too high, which r²SCAN+rVV10's high enthalpies offset.", "Hypothetical packings were off by 24% in 25 enthalpies and 15% in 6 temperatures, in rev-vdW-DF2. The worst temperature, ZrBr4's, was off by -44%.", "A second DFT program, our DFT code, repeated 44 early crystals' static energies on the same structures. It differed by a mean 1.5% in r²SCAN+rVV10, but was always lower in rev-vdW-DF2: by 4 to 7% for compounds with carbon, and by up to 18% for halides.", "In small crystals, 680 eV (six tested) or finer grids (five) moved the static energies by 0.6% at most. Another 3 Å on the least vacuum and the mesh's least repeat (eleven) moved them by up to 0.3%, or 2% in SbI3. A larger cell for the vibrations moved six crystals' entropies by up to 1.6%, and their lowest optical modes by up to 7%, but in 39 whose first cell had forces of over 0.04 eV/Å it moved the entropy by up to 6%, and in 17 of those a low mode by 10 to 58%. ", "For a random 30 early molecules of over 35 atoms, a longer search of the gas's shapes, from another seed, gained at most 0.6 kJ/mol (0.3% of the static energy). "], "spin": {"net_unpaired_electrons": "0", "about": "No other spin of the crystal's own molecule was calculated. The monomer's spin was chosen separately."}, "sublimation": [{"change": "Mn2(CO)10, crystal → Mn2(CO)10, gas", "static_energy_kJ_per_mol": {"rev-vdW-DF2": 83.6, "r²SCAN-D4": 88.1, "r²SCAN+rVV10": 98.5, "PBE0-D4": 88.2, "range": "14.9 kJ/mol, 17% of their mean size"}, "enthalpy_at_298_K_kJ_per_mol": {"rev-vdW-DF2": 78.8, "r²SCAN-D4": 83.3, "r²SCAN+rVV10": 93.7, "PBE0-D4": 83.4, "range": "14.9 kJ/mol, 18% of their mean size"}, "entropy_at_298_K_and_1_bar_J_per_mol_K": 222, "zero_point_change_kJ_per_mol": -3.9}, {"change": "1/2 Mn2(CO)10, crystal → MnC5O5 (the monomer), gas", "static_energy_kJ_per_mol": {"rev-vdW-DF2": 127.9, "r²SCAN-D4": 126.8, "r²SCAN+rVV10": 135.1, "PBE0-D4": 125.6, "range": "9.5 kJ/mol, 7% of their mean size"}, "enthalpy_at_298_K_kJ_per_mol": {"rev-vdW-DF2": 121.5, "r²SCAN-D4": 120.3, "r²SCAN+rVV10": 128.7, "PBE0-D4": 119.1, "range": "9.6 kJ/mol, 8% of their mean size"}, "entropy_at_298_K_and_1_bar_J_per_mol_K": 214, "zero_point_change_kJ_per_mol": -5.9}], "vapour_pressure_over_the_crystal": {"°C": [-50, 0, 25, 50], "log10_Pa": {"r²SCAN-D4": [-2.9, 0.7, 2.0, 3.1], "r²SCAN+rVV10": [-5.4, -1.3, 0.2, 1.4], "PBE0-D4": [-3.0, 0.6, 2.0, 3.1]}, "K_at_which_it_is_133_Pa_(1_Torr)": {"rev-vdW-DF2": 284, "r²SCAN-D4": 301, "r²SCAN+rVV10": 338, "PBE0-D4": 301, "range": "54 K, 18% of their mean size"}, "share_of_the_molecules_there": {"Mn2(CO)10": {"rev-vdW-DF2": 1.0, "r²SCAN-D4": 1.0, "r²SCAN+rVV10": 1.0, "PBE0-D4": 1.0}, "MnC5O5 (the monomer)": {"rev-vdW-DF2": 5.7e-09, "r²SCAN-D4": 1.5e-07, "r²SCAN+rVV10": 1.6e-06, "PBE0-D4": 2.5e-07}}}, "parts_of_the_first_static_energy_kJ_per_mol": {"parting_the_rigid_molecules_in_rev-vdW-DF2": 91.4, "their_relaxing_in_the_gas_in_rev-vdW-DF2": -7.8, "the_D4_term_of_r²SCAN-D4": 60.1, "the_D4_term_of_PBE0-D4": 103.1}, "in_rev-vdW-DF2": {"mean_bonds_Å": {"measured": {"Mn–C": 1.853, "Mn–Mn": 2.903}, "relaxed_crystal": {"Mn–C": 1.831, "Mn–Mn": 2.926}, "gas": {"Mn–C": 1.831, "Mn–Mn": 2.912}}, "crystal": {"density_g_per_cm3": 1.941, "short_contacts_between_molecules_Å": {"O···C": 3.08, "O···O": 2.98, "C···C": 3.62, "Mn···O": 4.03}, "lowest_optical_modes_at_Γ_cm-1": "19 26 35 41 41 52 57 63 66 68 74 74", "space_group": "C2/c", "hall_symbol": "-C 2yc", "cell_Å_and_degrees": [17.326, 6.834, 14.166, 90.0, 127.289, 90.0], "fractional_sites": "Mn 0.4046 0.5100 0.7245; O 0.5157 0.7028 0.9631; O 0.3493 0.8948 0.5980; O 0.8283 0.8397 0.4875; O 0.4620 0.1084 0.8319; O 0.7239 0.9927 0.7027; C 0.4738 0.6283 0.8709; C 0.3741 0.7491 0.6507; C 0.3577 0.4019 0.5799; C 0.4412 0.2644 0.7923; C 0.7939 0.9996 0.7092"}, "gas": {"Mn2(CO)10": {"search": "The learned potential OrbMol-v2 relaxed 40 shaken starts, with any groups turned, and no other isomer tried. DFT relaxed the shape that it has in the crystal's start, and the potential's lowest. They ended within 0.3 kJ/mol.", "ligand_atoms_at_bonding_distance": "Mn has 5 C (×2)", "dipole_D": 0.0, "symmetry_within_0.3_Å": {"symmetry_number": 8}, "lowest_modes_cm-1": "45 55 55 59 59 67 67 81 81 95 95 96", "structure_Å": "Mn 0.823 -0.833 0.866; Mn -0.823 0.833 -0.866; O -1.657 -1.323 2.478; O 0.100 -3.126 -0.926; O 3.119 -0.157 -0.940; O 1.362 1.645 2.464; O 2.492 -2.522 2.622; O -2.492 2.522 -2.622; O 0.511 -0.535 -3.176; O -2.866 -1.359 -0.759; O -1.973 2.015 1.638; O 1.403 2.839 -0.779; C -0.711 -1.120 1.842; C 0.367 -2.226 -0.247; C 2.219 -0.405 -0.255; C 1.141 0.701 1.833; C 1.836 -1.859 1.932; C -1.836 1.859 -1.932; C 0.008 -0.019 -2.270; C -2.063 -0.525 -0.787; C -1.516 1.545 0.684; C 0.556 2.050 -0.799"}, "MnC5O5 (the monomer)": {"search": "The learned potential OrbMol-v2 relaxed 40 shaken starts, with its groups turned and its ligands swung about the metal. DFT relaxed the shape that it has in the crystal's start, and the potential's lowest. They ended within 0.3 kJ/mol.", "net_unpaired_electrons": 1, "ligand_atoms_at_bonding_distance": "Mn has 5 C", "dipole_D_in_r²SCAN": 0.8, "symmetry_within_0.3_Å": {"symmetry_number": 4}, "lowest_modes_cm-1": "36 75 75 87 92 92 94 366 366 367 410 426", "structure_Å": "Mn 0.175 0.050 0.080; O -0.911 2.126 1.956; O 0.826 2.218 -1.890; O 1.821 -1.869 -1.538; O 0.084 -1.961 2.308; O -2.432 -0.688 -1.115; C -0.483 1.327 1.235; C 0.583 1.383 -1.126; C 1.194 -1.126 -0.909; C 0.127 -1.182 1.451; C -1.409 -0.399 -0.646"}}}, "run_times": ["r²SCAN single point on a molecule, to choose its spin, in VASP, 4 runs (11 to 22 atoms): 85 to 240 s each on 16 vCPUs (AMD EPYC, Intel Xeon).", "rev-vdW-DF2 relaxation of a crystal and its cell in VASP (44 atoms): 2,151 s on 16 vCPUs (AMD EPYC).", "rev-vdW-DF2 force constants of a crystal by finite differences in VASP, 2 runs (132 atoms): 4,213 to 4,708 s each on 16 vCPUs (AMD EPYC).", "phonons and free energies from the force constants, in Phonopy (44 atoms): 2 s on 4 vCPUs (AMD EPYC).", "single points on a crystal, up to r²SCAN+rVV10, in VASP (44 atoms): 438 s on 16 vCPUs (AMD EPYC).", "single points on a crystal, up to PBE0, in VASP (44 atoms): 5,704 s on 32 vCPUs (AMD EPYC).", "rev-vdW-DF2 single point on a molecule in its crystal's shape, in VASP (22 atoms): 111 s on 16 vCPUs (AMD EPYC).", "a search of a molecule's shapes, with the learned potential OrbMol-v2, 3 runs (11 to 22 atoms): 26 to 67 s each on 8 vCPUs (AMD EPYC, Intel Xeon).", "rev-vdW-DF2 relaxation of a molecule in VASP, 4 runs (11 to 22 atoms): 408 to 1,212 s each on 16 vCPUs (AMD EPYC, Intel Xeon).", "rev-vdW-DF2 force constants of a molecule by finite differences in VASP, 2 runs (11 to 22 atoms): 1,160 to 1,546 s each on 16 vCPUs (AMD EPYC).", "single points on a molecule, up to r²SCAN+rVV10, in VASP, 2 runs (11 to 22 atoms): 364 to 979 s each on 16 vCPUs (AMD EPYC).", "single points on a molecule, up to PBE0, in VASP, 2 runs (11 to 22 atoms): 210 to 1,855 s each on 16 vCPUs (AMD EPYC)."]}